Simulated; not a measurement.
{"formula": "ZnVP2O7", "space_group": "P-1", "property": "electric field gradients and quadrupole couplings", "method": {"name": "r²SCAN+U (U = 1 eV on V)", "program": "dft", "known_error": "In our tests on 74 crystals, none a known magnet or with a U, 83 quadrupole couplings lay typically 10% from the measured ones, but small ones can be far off, and in four salts with nearly degenerate d orbitals Fe's Mössbauer splittings were mostly 1.6 to 3 times too large."}, "notes": ["The gradients are for atoms at rest. Vzz is the tensor's principal value of largest size. A coupling is the size of eQVzz/h, for the isotope's tabulated quadrupole moment Q (Stone, IAEA, INDC(NDS)-0833, 2021). A site's number counts its element's sites in the structure's order.", "The gradients are those of the magnetic state, whose order, uneven filling of the orbitals or slight distortion can give a site a gradient or an asymmetry that the structure's symmetry forbids. Where it makes a site's atoms differ, the largest is given. An NQR line leaves out the hyperfine field of that order, which would split it.", "The remaining notes are on the crystal's structure and ground state.", "In our tests on oxides, the gap in r²SCAN with a U missed measured ones by 0.5 eV on average, and was about as often too wide as too narrow.", "r²SCAN+U can choose the wrong magnetic order, or give one to a crystal that really has none."], "caution": "The crystal's structure or ground state is in some doubt; see the notes after the results.", "structure": {"cell": {"a": 5.581, "b": 6.454, "c": 7.316, "alpha": 81.7, "beta": 87.41, "gamma": 71.12}, "sites": [["Zn", "2i", 0.2471, 0.152, 0.207], ["V", "2i", 0.3372, 0.6629, 0.6507], ["P", "2i", 0.1823, 0.684, 0.0935], ["P", "2i", 0.2327, 0.1977, 0.6208], ["O", "2i", 0.0543, 0.2078, 0.4655], ["O", "2i", 0.0813, 0.2798, 0.7982], ["O", "2i", 0.1014, 0.6936, 0.8941], ["O", "2i", 0.2894, 0.8625, 0.1209], ["O", "2i", 0.3456, 0.449, 0.1685], ["O", "2i", 0.3895, 0.3507, 0.5706], ["O", "2i", 0.3998, 0.9604, 0.6831]], "relaxed_in": "r²SCAN+U (U = 1 eV on V)", "starting_structure": "a calculated one from the Alexandria database"}, "values": {"sites": {"Zn": {"Vzz_1e21_V_per_m2": 7.82, "asymmetry": 0.42, "isotope": "67Zn", "quadrupole_coupling_size_MHz": 23.1, "highest_NQR_line_MHz": 6.71}, "V": {"Vzz_1e21_V_per_m2": -2.11, "asymmetry": 0.74, "Vzz_axis": "towards a neighbouring O", "isotope": "51V", "quadrupole_coupling_size_MHz": 2.65, "highest_NQR_line_MHz": 0.535}, "P1": {"Vzz_1e21_V_per_m2": 6.36, "asymmetry": 0.31}, "P2": {"Vzz_1e21_V_per_m2": 4.97, "asymmetry": 0.08}, "O1": {"Vzz_1e21_V_per_m2": 8.95, "asymmetry": 0.76, "isotope": "17O", "quadrupole_coupling_size_MHz": 5.54, "highest_NQR_line_MHz": 1.52}, "O2": {"Vzz_1e21_V_per_m2": 14.2, "asymmetry": 0.3, "isotope": "17O", "quadrupole_coupling_size_MHz": 8.79, "highest_NQR_line_MHz": 2.59}, "O3": {"Vzz_1e21_V_per_m2": 9.58, "asymmetry": 0.7, "isotope": "17O", "quadrupole_coupling_size_MHz": 5.93, "highest_NQR_line_MHz": 1.65}, "O4": {"Vzz_1e21_V_per_m2": 10.6, "asymmetry": 0.27, "isotope": "17O", "quadrupole_coupling_size_MHz": 6.58, "highest_NQR_line_MHz": 1.95}, "O5": {"Vzz_1e21_V_per_m2": 9.57, "asymmetry": 0.47, "isotope": "17O", "quadrupole_coupling_size_MHz": 5.92, "highest_NQR_line_MHz": 1.71}, "O6": {"Vzz_1e21_V_per_m2": 9.17, "asymmetry": 0.59, "isotope": "17O", "quadrupole_coupling_size_MHz": 5.68, "highest_NQR_line_MHz": 1.61}, "O7": {"Vzz_1e21_V_per_m2": 9.39, "asymmetry": 0.6, "isotope": "17O", "quadrupole_coupling_size_MHz": 5.81, "highest_NQR_line_MHz": 1.64}}}, "ground_state": {"method": "r²SCAN+U", "program": "dft", "energy_above_hull_meV_per_atom": 20, "magnetic_order": "antiferromagnetic"}, "notes_on_the_results": {"notes": ["By Löwdin's projections, V's d orbitals hold 3.51 electrons, and dxy + dx²−y² − (dxz + dyz)/2 − dz² is 0.00, with z along the axis of Vzz. These counts move charge from anions to cations, so they compare only between sites with like neighbours, and to about 0.03 electron. A positive imbalance makes Vzz more positive, but uneven p orbitals, which aren't counted, often outweigh it.", "The remaining notes are on the crystal's structure and ground state.", "Another structure of this formula, one from the Materials Project in space group P2_1/c, lies 6 meV per atom below the crystal."]}, "run_times": {"this_property": ["r²SCAN+U single point with electric field gradients (22 atoms, 168 k-points, spin-polarised): 1.7 min on 16 vCPUs (Intel Xeon).", "r²SCAN+U single point (22 atoms, 168 k-points, spin-polarised): 2.5 min on 16 vCPUs (Intel Xeon).", "Together these used 67 vCPU-minutes."]}}